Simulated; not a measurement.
{"formula": "CoPtIrO6", "space_group": "P-31c", "property": "Mössbauer parameters", "of": {"nucleus": "193Ir"}, "method": {"name": "r²SCAN", "program": "dft", "known_error": "These runs use the DFT code's usual PAW data, as the ground state did."}, "notes": ["The hyperfine field rests on the calculated magnetic order, leaves out its orbital and dipolar parts, which can be as large, and isn't given as a value. It has hardly been tested at this nucleus, and may be several times off.", "Spin–orbit coupling is left out, which can move the gradients at and beside Pt and Ir. In our tests it moved some heavy elements' by next to nothing, and Bi's in Bi₂Se₃ by over half.", "The gradients are those of the magnetic state, whose order, uneven filling of the orbitals or slight distortion can give a site a gradient or an asymmetry that the structure's symmetry forbids.", "The gradient at Ir depends on how its open d shell is filled, which spin–orbit coupling, left out here, can change. In our tests on four salts of Fe with nearly degenerate d orbitals, the splittings were mostly 1.6 to 3 times too large.", "The remaining notes are on the crystal's structure and ground state.", "The magnetic orders were compared without spin–orbit coupling, which is strong on Ir, and can change which is lowest.", "r²SCAN+U can choose the wrong magnetic order, or give one to a crystal that really has none."], "caution": "The crystal's structure or ground state is in some doubt; see the notes after the results.", "structure": {"cell": {"a": 5.111, "c": 8.663}, "sites": [["Co", "2b", 0, 0, 0], ["Pt", "2c", "1/3", "2/3", 0.25], ["Ir", "2d", "2/3", "1/3", 0.25], ["O", "12i", 0.008, 0.3535, 0.6286]], "relaxed_in": "r²SCAN+U (U = 2.3 eV on Co)", "starting_structure": "a calculated one from the Alexandria database"}, "values": {"sites": {"Ir": {"isomer_shift_mm_per_s": 0.4, "quadrupole_splitting_mm_per_s": 1.69, "Vzz_1e21_V_per_m2": 10.9, "asymmetry": 0, "Vzz_axis": "along c", "contact_hyperfine_field_T": null}}}, "ground_state": {"method": "r²SCAN+U", "program": "dft", "energy_above_hull_meV_per_atom": 97, "magnetic_order": "ferrimagnetic"}, "notes_on_the_results": {"notes": ["The parameters are for atoms at rest. Velocities are for the γ ray of 73 keV. They are calculated without the U, on the structure and in the magnetic order that r²SCAN+U gave. The splitting has the sign of eQVzz, for the ground level's tabulated quadrupole moment Q of +751 mb (Stone, IAEA, INDC(NDS)-0833, 2021).", "At Ir the calculation gives a contact hyperfine field of +70.9 T, counted as positive along the crystal's net spin moment.", "By Löwdin's projections in the DFT code, Ir's d orbitals hold 6.69 electrons, and dxy + dx²−y² − (dxz + dyz)/2 − dz² is +0.02, with z along the axis of Vzz. These counts move charge from anions to cations, so they compare only between sites with like neighbours, and to about 0.03 electron. A positive imbalance makes Vzz more positive, but uneven p orbitals, which aren't counted, often outweigh it.", "The isomer shift is against Ir metal, from the density at the nucleus by a straight line that is fitted to the measured shifts of 7 sites. So few sites make the known error itself unsure, and five of them are complex ions, which we calculated in salts of our own choice.", "The remaining notes are on the crystal's structure and ground state.", "The Co and Ir ions lie on a symmetry axis and, by a rough count from the net moment, may have their d level partly filled, and no run started from a Jahn–Teller distortion that alternates from ion to ion. So r²SCAN+U could have missed a gap that needs such a distortion, or an order of the orbitals or charges.", "The electrons with a U may settle in several states, and this is the lowest that a search found in this cell.", "The crystal comes out as a metal with its U, which suits insulators: a U favours moments, and an order of charges or orbitals that would open a gap can be missed.", "Spin–orbit coupling takes the ground state's density of states at the Fermi level from 0.15 to 0.21 per eV per atom."]}, "run_times": {"this_property": ["r²SCAN single point with electric field gradients (18 atoms, 1,296 k-points, spin-polarised): 56 s on 16 vCPUs (Intel Xeon).", "r²SCAN single point with electric field gradients on a coarser k-mesh as a check (18 atoms, 600 k-points, spin-polarised): 4.2 min on 4 vCPUs (Intel Xeon).", "r²SCAN single point (18 atoms, 48 k-points, spin-polarised): 22 s on 4 vCPUs (AMD EPYC).", "r²SCAN single point, 2 runs (18 atoms, 600 k-points, spin-polarised): 42 to 43 s each on 16 vCPUs (AMD EPYC).", "Together these used 56 vCPU-minutes."]}}